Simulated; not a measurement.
{"formula": "Sb3O4F", "space_group": "P2/c", "property": "Mössbauer parameters", "of": {"nucleus": "121Sb"}, "method": {"name": "r²SCAN", "program": "dft", "known_error": "In our tests its isomer shifts missed 16 measured ones by 0.5 mm/s on average, and its quadrupole couplings missed 83 measured ones of various elements, three of them Sb's, by 10% in the median."}, "notes": ["The parameters are for atoms at rest. Velocities are for the γ ray of 37.13 keV. The coupling is eQVzz, for the ground level's tabulated quadrupole moment Q of −543 mb (Stone, IAEA, INDC(NDS)-0833, 2021). A site's number counts its element's sites in the structure's order.", "The isomer shift is against InSb, from the density at the nucleus by a straight line that is fitted to the measured shifts of 16 sites. In our tests that line put InSb itself at +0.47 mm/s, and not at zero. How well it ranks similar crystals hasn't been tested.", "Spin–orbit coupling is left out, which can move the gradients at and beside Sb. In our tests it moved some heavy elements' by next to nothing, and Bi's in Bi₂Se₃ by over half.", "The remaining notes are on the crystal's structure and ground state.", "The gap in r²SCAN is typically 20 to 30% too narrow, by our tests."], "caution": "The crystal's structure or ground state is in some doubt; see the notes after the results.", "structure": {"cell": {"a": 9.475, "b": 5.047, "c": 5.517, "beta": 89.67}, "sites": [["Sb", "2e", 0, 0.1892, 0.25], ["Sb", "4g", 0.3145, 0.2779, 0.6532], ["O", "4g", 0.1177, 0.095, 0.5862], ["O", "4g", 0.2397, 0.4344, 0.9533], ["F", "2f", 0.5, 0.4359, 0.25]], "relaxed_in": "r²SCAN", "starting_structure": "a calculated one from the Materials Project"}, "values": {"sites": {"Sb1": {"isomer_shift_mm_per_s": -5.69, "quadrupole_coupling_mm_per_s": 15.44, "Vzz_1e21_V_per_m2": -35.2, "asymmetry": 0.24, "Vzz_axis": "along b"}, "Sb2": {"isomer_shift_mm_per_s": -3.58, "quadrupole_coupling_mm_per_s": 17.09, "Vzz_1e21_V_per_m2": -39.0, "asymmetry": 0.47, "Vzz_axis": "at 43° to its shortest bond (to O)"}}, "mean_isomer_shift_mm_per_s": -4.28}, "ground_state": {"method": "r²SCAN", "program": "dft", "energy_above_hull_meV_per_atom": 15, "magnetic_order": "none"}, "notes_on_the_results": {"notes": ["By Löwdin's projections, Sb1's valence shell holds 1.75 s and 1.82 p electrons, of which the p orbital along the axis of Vzz holds 0.79 electrons, and the two across it 0.51 each on average; Sb2's valence shell holds 1.69 s and 1.87 p electrons, of which the p orbital along the axis of Vzz holds 0.85 electrons, and the two across it 0.51 each on average. These counts move charge from anions to cations, so they compare only between sites with like neighbours, and to about 0.03 electron. In our tests such counts followed large changes of a gradient, but not always those of about 10%. In a few test crystals an s electron was worth about −19 mm/s of shift, and a p electron +1.", "The remaining notes are on the crystal's structure and ground state.", "Learned potentials relaxed some other structures of this formula and put them higher, and DFT didn't calculate them, so one may still be lower."]}, "run_times": {"this_property": ["r²SCAN single point with electric field gradients (16 atoms, 150 k-points): 8 s on 16 vCPUs (AMD EPYC).", "r²SCAN single point (16 atoms, 150 k-points): 14 s on 16 vCPUs (AMD EPYC).", "Together these used 5.9 vCPU-minutes."]}}